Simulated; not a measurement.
{"formula": "Mg2Al2Se5", "space_group": "P-3m1", "property": "lattice thermal conductivity", "of": {"temperature_K": 600}, "method": {"name": "the phonons' Boltzmann equation with three-phonon, four-phonon and isotope scattering, and wave-like tunnelling between branches, on forces from r²SCAN+rVV10", "program": "The DFT code, phono3py 4.13 and FourPhonon 1.3, with our own scripts for the force constants", "known_error": "In our test of r²SCAN+rVV10 near 300 K on 14 crystals of layers or chains, and none of molecules, it was typically a factor of 1.4 from the measured value, and mostly too high."}, "notes": ["The crystal is taken as perfectly ordered, and any mixing of its elements on one kind of site, as in a solid solution, would usually lower the conductivity, and greatly if their masses differ widely.", "The conductivity is a mean over directions, for the perfect lattice as it is at 0 K, whether or not that survives to this temperature.", "The force constants were fitted to the forces in 100 randomly displaced supercells, with Born charges found by perturbation theory with r²SCAN.", "The strongest bonds set the cubic forces' share, which says little of a loosely held atom.", "The carriers' medians are weighted by the heat that each mode carries, and that of the free path needn't be the product of the other two. These medians follow whichever modes still carry the heat, so more scattering can raise them.", "Branches are counted from the lowest at each wavevector.", "The phonons' mesh has 867 wavevectors, and a listed mode's share of the heat is that of all its equivalent wavevectors together. The modes nearest Γ also stand for the longer waves that the mesh misses, so their shares, and those of the lowest frequencies, depend on the mesh.", "Tunnelling between branches is in the conductivity, and is left out of the shares of the heat and of the medians.", "The grains' walls are taken to scatter every phonon.", "An element's sites are numbered in the order in which the structure lists them.", "Wavevectors q are in the reciprocal axes of the conventional cell.", "The remaining notes are on the crystal's structure and ground state.", "The gap in r²SCAN+rVV10 is typically 20 to 30% too narrow, by our tests."], "caution": "Some of these results are doubtful; see the notes after them.", "structure": {"cell": {"a": 3.873, "c": 16.034}, "sites": [["Mg", "2d", "1/3", "2/3", 0.099], ["Al", "2d", "1/3", "2/3", 0.67], ["Se", "1a", 0, 0, 0], ["Se", "2d", "1/3", "2/3", 0.3956], ["Se", "2d", "1/3", "2/3", 0.8126]], "relaxed_in": "r²SCAN+rVV10", "starting_structure": "a calculated one from the Materials Project"}, "values": {"conductivity_W_per_m_K": 2.8, "conductivity_by_axis_W_per_m_K": {"a": 4.0, "b": 4.0, "c": null}, "isotopically_pure_conductivity_W_per_m_K": 2.9, "conductivity_in_100_nm_grains_W_per_m_K": 2.3, "frequency_below_which_heat_is_carried_in_100_nm_grains_cm-1": {"50%": 73, "90%": 124}, "percent_of_heat_by_the_lowest_three_branches_in_100_nm_grains": 41, "lattice_thermal_diffusivity_mm2_per_s": 1.6, "isochoric_heat_capacity_MJ_per_m3_K": 1.75, "heat_carriers": {"median_free_path_nm": 13, "median_speed_km_per_s": 2.3, "median_lifetime_ps": 5.6, "percent_of_heat_capacity_that_carries_half_the_heat": 2.6}, "frequency_below_which_heat_is_carried_cm-1": {"50%": 63, "90%": 119}, "percent_of_heat_by_frequency_cm-1": {"0 to 20": 8, "20 to 40": 23, "40 to 60": 17, "60 to 80": 14, "80 to 100": 16, "100 to 120": 12, "120 to 140": 5, "140 to 160": 1, "over 160": 4}, "percent_of_heat_by_branch": {"1": 15, "2": 18, "3": 16, "4": 8, "5": 6, "6": 6, "7 to 27": 30}, "modes_that_carry_the_most_heat": [{"branch": 3, "at": "q = (1/17, 0, 0)", "equivalent_wavevectors": 6, "frequency_cm-1": 29, "speed_km_per_s": 4.8, "lifetime_ps": 26, "percent_of_heat": 5.0}, {"branch": 2, "at": "q = (1/17, 0, 0)", "equivalent_wavevectors": 6, "frequency_cm-1": 17, "speed_km_per_s": 2.8, "lifetime_ps": 47, "percent_of_heat": 3.0}, {"branch": 3, "at": "q = (1/17, 0, 1/3)", "equivalent_wavevectors": 6, "frequency_cm-1": 31, "speed_km_per_s": 3.8, "lifetime_ps": 20, "percent_of_heat": 2.6}, {"branch": 1, "at": "q = (1/17, 0, 0)", "equivalent_wavevectors": 6, "frequency_cm-1": 12, "speed_km_per_s": 2.3, "lifetime_ps": 52, "percent_of_heat": 2.4}, {"branch": 3, "at": "q = (0, 1/17, 1/3)", "equivalent_wavevectors": 6, "frequency_cm-1": 31, "speed_km_per_s": 3.8, "lifetime_ps": 17, "percent_of_heat": 2.4}, {"branch": 1, "at": "q = (0, 1/17, 1/3)", "equivalent_wavevectors": 6, "frequency_cm-1": 21, "speed_km_per_s": 2.3, "lifetime_ps": 38, "percent_of_heat": 1.9}, {"branch": 2, "at": "q = (0, 1/17, 1/3)", "equivalent_wavevectors": 6, "frequency_cm-1": 22, "speed_km_per_s": 2.0, "lifetime_ps": 41, "percent_of_heat": 1.5}, {"branch": 2, "at": "q = (1/17, 1/17, 1/3)", "equivalent_wavevectors": 12, "frequency_cm-1": 32, "speed_km_per_s": 2.6, "lifetime_ps": 15, "percent_of_heat": 1.5}], "heat_capacity_weighted_anharmonic_linewidth_percent_of_frequency": 4.6, "cubic_forces_at_classical_thermal_displacements_percent_of_harmonic": 28, "four_phonon_percent_of_heat_carrying_phonons_scattering": 14, "tunnelling_percent_of_conductivity": 6}, "ground_state": {"method": "r²SCAN+rVV10", "program": "dft", "energy_above_hull_meV_per_atom": 17, "magnetic_order": "none"}, "notes_on_the_results": {"notes": ["The lowest value by direction isn't settled, since much of it is tunnelling between modes, which this method overestimates across weakly bound layers or chains. So only the highest counts as a value.", "The conductivity would be 17% higher without four-phonon scattering, and 4% lower in the relaxation-time approximation.", "Our own correction for the longest sound waves, which phono3py's mesh samples poorly, gives 9% of the conductivity.", "Tunnelling isn't calculated again for the mean values without four-phonon scattering, with one isotope of each element and in grains, but is held at 0.18 W/(m K).", "By the fitted force constants, the lowest optical mode at Γ is 38 cm⁻¹, moving the atoms mostly perpendicular to c, with 76% of its kinetic energy on Se (66% on Se2) and 22% on Al; and the lowest mode of the waves that double the cell, at A, is 15 cm⁻¹, moving the atoms mostly perpendicular to c, with 80% of its kinetic energy on Se (37% on Se3 and 24% on Se2) and 12% on Mg. Under 40 cm⁻¹ the fit can be off by tens of cm⁻¹, and can hide a weak instability.", "At 600 K its phonons are strongly damped. Heat then also shifts their frequencies, which is left out, and can change the value by a third or more.", "A separate calculation of its harmonic spectrum, by frozen waves, found no imaginary mode at its own wavevectors."]}, "run_times": {"this_property": ["Drawing of randomly displaced supercells: 1 s on 4 vCPUs (Intel Xeon).", "r²SCAN+rVV10 single point, 86 runs: from 9 s (45 atoms, 5 k-points) to 41 s (45 atoms, 24 k-points) on 16 vCPUs (AMD EPYC), summing to 18 min.", "r²SCAN+rVV10 single point, 18 runs (27 atoms): from 21 s (9 k-points) to 38 s (10 k-points) on 4 vCPUs (AMD EPYC), summing to 8.4 min.", "r²SCAN DFPT permittivity and Born charges with their ground state (9 atoms, 98 k-points, 300-point k-mesh for the density and further k-points of its own for the field's response): 29 s on 16 vCPUs (AMD EPYC).", "phono3py and FourPhonon, phonon Boltzmann transport with three-phonon scattering and randomly sampled four-phonon processes, after a fit of force constants to given forces (9 atoms, 867 three-phonon q-points): 3.0 min on 16 vCPUs (Intel Xeon).", "Together these used 6.4 vCPU-hours."]}}